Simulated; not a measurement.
{"series": "Sharp joins with W2N(001)", "what_changes": "the other conductor, and with it the match of the lattices", "about": "These values are gathered from the members' own records, and the series may have further members that aren't given here. A pair of members is compared in the methods that have both. The methods disagree on it if two put it in opposite orders, each by more than any stated margin, and it's otherwise too close to tell if one is within that margin. Signs are counted likewise. A percentage is null where the mean size is within the margin. Agreement between methods doesn't show that they're right.", "quantities": [{"quantity": "the specific resistance at 300 K, in fΩ m²", "methods_and_checks": ["Landauer transmission at zero bias between perfect leads, by plane-wave DFT, with every method on one structure. The value is 1/G − (1/G₁ + 1/G₂)/2, where G₁ and G₂ are the ballistic conductances of the two leads alone. This method missed its lab check. On sharp joins of 27 pairs of elemental metals, the main method differed from the resistances measured in cold, mostly sputtered multilayers by a factor of 1.8 on average, with 16 too high, and several off by over threefold. A magnet counted by a quarter of the sum of its two spins' resistances. Without the 4 pairs that mix most in those samples the mean factor was 1.6. Where two pairs' measurements differ by over 75%, it ordered them rightly 83% of the time. Through a layer of h-BN it was many orders of magnitude under the one measurement, whose transferred sheet may not have been in clean contact. We found no usable measurement for a conducting liner, a residue or a compound's join."], "members": [{"member": "Cu(111)", "note": "3:10 cells of W2N:Cu, with their closest rows of metal atoms 14° apart and strains of up to 1.1%. In r²SCAN, PBEsol, LAK and PBEsol+SOC: a crystal's potential in the slab strays from its bulk's by over 0.15 eV somewhere, so the slab may be too short. Other forms, in r²SCAN: 3.03 (0.02 J/m² higher).", "r²SCAN": 2.91, "PBEsol": 2.78, "LAK": 2.95, "PBEsol+SOC": 2.97}, {"member": "Ir(111)", "note": "5:15 cells of W2N:Ir, with their closest rows of metal atoms 4° apart and strains of up to 2.1%. In r²SCAN, PBEsol, LAK and PBEsol+SOC: a crystal's potential in the slab strays from its bulk's by over 0.15 eV somewhere, so the slab may be too short. Other forms, in r²SCAN: 2.24 (0.01 J/m² higher).", "r²SCAN": 2.33, "PBEsol": 2.25, "LAK": 2.41, "PBEsol+SOC": 2.39}, {"member": "Mo(110)", "note": "3:8 cells of W2N:Mo, with their closest rows of metal atoms 8° apart and strains of up to 2.0%. In r²SCAN, PBEsol, LAK and PBEsol+SOC: a crystal's potential in the slab strays from its bulk's by over 0.15 eV somewhere, so the slab may be too short. The nitride's face has taken one more formula unit and rebuilt, with some or all of its N beneath its outer metal plane. Both count as its first layer, so the two facing metal planes are 0.2 to 0.4 Å closer than the spacing that is given.", "r²SCAN": 3.15, "PBEsol": 2.95, "LAK": 3.33, "PBEsol+SOC": 3.16}, {"member": "Rh(111)", "note": "5:15 cells of W2N:Rh, with their closest rows of metal atoms 4° apart and strains of up to 1.5%. In r²SCAN, PBEsol, LAK and PBEsol+SOC: a crystal's potential in the slab strays from its bulk's by over 0.15 eV somewhere, so the slab may be too short. Other forms, in r²SCAN: 2.05 (0.01 J/m² higher).", "r²SCAN": 2.2, "PBEsol": 2.11, "LAK": 2.29, "PBEsol+SOC": 2.22}, {"member": "Ru(0001)", "note": "5:15 cells of W2N:Ru, with their closest rows of metal atoms 4° apart and strains of up to 1.8%. In r²SCAN, PBEsol and LAK: a crystal's potential in the slab strays from its bulk's by over 0.15 eV somewhere, so the slab may be too short. Other forms, in r²SCAN: 1.99 (0.01 J/m² higher).", "r²SCAN": 1.74, "PBEsol": 1.69, "LAK": 1.81}, {"member": "W(110)", "note": "3:8 cells of W2N:W, with their closest rows of metal atoms 8° apart and strains of up to 2.3%. In r²SCAN, PBEsol, LAK and PBEsol+SOC: a crystal's potential in the slab strays from its bulk's by over 0.15 eV somewhere, so the slab may be too short. The nitride's face has taken one more formula unit and rebuilt, with some or all of its N beneath its outer metal plane. Both count as its first layer, so the two facing metal planes are 0.2 to 0.4 Å closer than the spacing that is given.", "r²SCAN": 3.26, "PBEsol": 2.96, "LAK": 3.47, "PBEsol+SOC": 3.42}], "agreement": {"margin": 0.02, "all methods": {"on_each_member's_sign": {"agree": 6, "disagree": 0}, "on_each_pair's_order": {"agree": 14, "disagree": 0, "too_close_to_tell": 1}}, "PBEsol against r²SCAN": {"on_each_member's_sign": {"agree": 6, "disagree": 0}, "on_each_pair's_order": {"agree": 14, "disagree": 0, "too_close_to_tell": 1}, "mean_difference": -0.142, "mean_absolute_difference_as_percent_of_the_mean_size": 5.5, "mean_absolute_difference_in_changes_between_members_as_percent_of_their_mean_size": 15.0}, "LAK against r²SCAN": {"on_each_member's_sign": {"agree": 6, "disagree": 0}, "on_each_pair's_order": {"agree": 15, "disagree": 0}, "mean_difference": 0.112, "mean_absolute_difference_as_percent_of_the_mean_size": 4.3, "mean_absolute_difference_in_changes_between_members_as_percent_of_their_mean_size": 10.8}, "PBEsol+SOC against r²SCAN": {"on_each_member's_sign": {"agree": 5, "disagree": 0}, "on_each_pair's_order": {"agree": 10, "disagree": 0}, "mean_difference": 0.062, "mean_absolute_difference_as_percent_of_the_mean_size": 2.2, "mean_absolute_difference_in_changes_between_members_as_percent_of_their_mean_size": 11.6}}}, {"quantity": "the work of adhesion (the least, where several interfaces were parted), in J/m²", "methods_and_checks": ["Plane-wave DFT, at 0 K, with the other methods as single points. Works of adhesion missed our lab check, on 12 similar pairs, nearly all with Cu. Clean cells at 0 K differed from the measurements, most of which were made hot, by 99% of their size on average (10 too high)."], "members": [{"member": "Cu(111)", "note": "3:10 cells of W2N:Cu, with their closest rows of metal atoms 14° apart and strains of up to 1.1%.", "r²SCAN": 2.81, "PBEsol": 3.0, "RPBE": 2.14}, {"member": "Ir(111)", "note": "5:15 cells of W2N:Ir, with their closest rows of metal atoms 4° apart and strains of up to 2.1%.", "r²SCAN": 4.46, "PBEsol": 4.53, "RPBE": 3.7}, {"member": "Mo(110)", "note": "3:8 cells of W2N:Mo, with their closest rows of metal atoms 8° apart and strains of up to 2.0%. The nitride's face has taken one more formula unit and rebuilt, with some or all of its N beneath its outer metal plane. Both count as its first layer, so the two facing metal planes are 0.2 to 0.4 Å closer than the spacing that is given.", "r²SCAN": 4.49, "PBEsol": 4.47, "RPBE": 3.79}, {"member": "Rh(111)", "note": "5:15 cells of W2N:Rh, with their closest rows of metal atoms 4° apart and strains of up to 1.5%.", "r²SCAN": 4.15, "PBEsol": 4.29, "RPBE": 3.4}, {"member": "Ru(0001)", "note": "5:15 cells of W2N:Ru, with their closest rows of metal atoms 4° apart and strains of up to 1.8%.", "r²SCAN": 4.1, "PBEsol": 4.29, "RPBE": 3.37}, {"member": "W(110)", "note": "3:8 cells of W2N:W, with their closest rows of metal atoms 8° apart and strains of up to 2.3%. The nitride's face has taken one more formula unit and rebuilt, with some or all of its N beneath its outer metal plane. Both count as its first layer, so the two facing metal planes are 0.2 to 0.4 Å closer than the spacing that is given.", "r²SCAN": 5.05, "PBEsol": 4.94, "RPBE": 4.32}], "agreement": {"margin": 0.05, "all methods": {"on_each_member's_sign": {"agree": 6, "disagree": 0}, "on_each_pair's_order": {"agree": 13, "disagree": 1, "too_close_to_tell": 1}}, "PBEsol against r²SCAN": {"on_each_member's_sign": {"agree": 6, "disagree": 0}, "on_each_pair's_order": {"agree": 13, "disagree": 0, "too_close_to_tell": 2}, "mean_difference": 0.0767, "mean_absolute_difference_as_percent_of_the_mean_size": 2.9, "mean_absolute_difference_in_changes_between_members_as_percent_of_their_mean_size": 17.4}, "RPBE against r²SCAN": {"on_each_member's_sign": {"agree": 6, "disagree": 0}, "on_each_pair's_order": {"agree": 13, "disagree": 0, "too_close_to_tell": 2}, "mean_difference": -0.723, "mean_absolute_difference_as_percent_of_the_mean_size": 17.3, "mean_absolute_difference_in_changes_between_members_as_percent_of_their_mean_size": 4.7}}}]}